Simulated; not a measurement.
{"formula": "Rh2O3", "space_group": "Pbcn", "property": "point defect", "of": {"defect": "interstitial Cu"}, "method": {"name": "HSE06 supercell at one k-point, with the atoms held where r²SCAN left them after a search in PBEsol, and corrected for its size", "program": "VASP 6.6.1, with our DFT code for the band gap and the permittivities, and pydefect 0.10.1 for the correction"}, "notes": ["Charges from +3 to −1 were calculated, in a supercell of 80 atoms whose images lie 10.4 Å apart. There, at one mean-value k-point, away from Γ, VASP relaxed 24 defect structures with PBEsol, and then, with r²SCAN, the best at each charge that the defect held. A relaxation stops, often at its first step in the second functional, once it is predicted to gain under 4 meV more in the first or 8 meV in the second, and that gain is counted. One that runs out of steps may have up to 50 meV left. The size correction (after Kumagai and Oba) uses a static permittivity of 15.7 to 18.1 by axis.", "Each charge's spin was chosen at a k-point that splits degenerate levels, and in PBEsol unless another came close there, so a higher one may be the true one. Only its likeliest places were calculated, so a lower one may have been missed. Only the nearest neighbours are listed, so longer bonds may be left out.", "In such a compound of Rh, HSE06's gap may be too wide as well as too narrow, and the levels' depths err with it.", "The remaining notes are on the crystal's structure and ground state.", "The measured crystal that matches it was made under high pressure, and may be only metastable at normal pressure."], "caution": "Some of these results are doubtful; see the notes after them.", "structure": {"cell": {"a": 7.265, "b": 5.183, "c": 5.389}, "sites": [["Rh", "8d", 0.1063, 0.2497, 0.0308], ["O", "4c", 0, 0.5511, 0.25], ["O", "8d", 0.1512, 0.1062, 0.3872]], "relaxed_in": "r²SCAN", "starting_structure": "a measured one from the Crystallography Open Database"}, "values": {"host_band_gap_eV": 2.54, "stable_charges": null, "transition_levels": [{"charges": "+3/+1", "above_valence_band_eV": null, "below_conduction_band_eV": null}, {"charges": "+1/0", "above_valence_band_eV": 0.87, "below_conduction_band_eV": 1.67}]}, "ground_state": {"method": "r²SCAN", "program": "our DFT code", "energy_above_hull_meV_per_atom": 0, "magnetic_order": "none"}, "notes_on_the_results": {"notes": ["VASP then ran HSE06 on six of the defect's structures and on the perfect cell, with the atoms held. Those are the states that were stable in r²SCAN or might become so, with any other spin that lay lowest in PBEsol but that neither of the two could hold, and the hybrid hasn't tested any other charge. The valence-band top is the perfect cell's highest level, moved by r²SCAN's step from its k-point to the true top, and the gap of 2.5 eV is HSE06's by our DFT code.", "A carrier that is widely spread in r²SCAN isn't shown to be localised in the hybrid. In so small a cell its exchange with itself and the size correction then make its level too deep, so that isn't settled.", "As the Fermi level rises through the gap, the defect's charge seems to go from +3 to +1, then 0. (+3/+1) isn't settled, and came out 0.17 eV above the valence-band top and 2.37 eV below the conduction-band bottom. It takes more than one electron at once, but there the charge +2 lies 0.01 eV higher, so near that a negative U isn't shown. (+1/0) lies 0.87 eV above the valence-band top and 1.67 eV below the conduction-band bottom. No negative state was found to be stable in the gap.", "Counting from the valence-band top, the study from r²SCAN's energies, in the same gap, has (+3/+1) unsettled at 0.36 eV; (+1/0) at 1.49 eV. Not all of that study's levels are settled.", "At a charge of +1, with two unpaired electrons and 62% of the atoms' spin on one Rh and one Cu, it has 4 O at 1.87 to 2.22 Å, and one Rh atom has moved 1.2 Å away from it. At a charge of 0, with one unpaired electron and 76% of the atoms' spin on one Rh and one Cu, it has 4 O at 1.92 to 2.05 Å and 1 Rh at 2.21 Å, and one Rh atom has moved 1.0 Å away from it. At a charge of +3, with two unpaired electrons and 47% of the atoms' spin on two Rh, it has 3 O at 1.85 to 2.15 Å and 1 Rh at 2.20 Å, and one Rh atom has moved 1.1 Å away from it.", "At a charge of +3, HSE06 leaves a force of 1.0 eV/Å, net of any in the perfect cell, on an atom, so that state might gain up to some tenths of an eV by relaxing.", "Where Cu has a partly filled d or f shell, its levels are less sure, since its structures and spins come from semilocal functionals, and a hybrid too can misplace such a shell. This method has missed carriers that trap themselves on low-spin Co in its oxides, so it may miss one on Rh here, and a level near a band edge may in truth be deeper. That near the valence-band top, and at so high a charge, (+3/+1) may not lie in the gap at all, given the error of the correction for the cell's size.", "These further numbers aren't settled. Another state at a charge of −1 isn't counted, since some of the charge is in a band. If it is counted, then by HSE06's own states, at +3, +2, +1, 0 and −1, (0/−1) lies 0.07 eV below the conduction-band bottom. The energy of so spread an electron depends on the cell. At its one k-point, the perfect crystal's lowest empty level lies 0.06 eV above the conduction-band bottom, and the electron gains up to 0.16 eV by exchange with itself.", "The remaining notes are on the crystal's structure and ground state.", "In our tests on compounds of Rh, Ir, Pd, Pt or Au with oxygen or a halogen, so narrow a gap in r²SCAN was typically 45 to 65% narrower than HSE06's, which may itself be too wide."], "on_the_method": {"known_error": "This sort of defect wasn't checked systematically, but donors' levels deeper than 0.1 eV were 0.3 eV from measured ones on average, and anion vacancies' 0.5 eV."}}, "run_times": {"this_property": ["Our DFT code, r²SCAN single point (20 atoms, 54 k-points): 7 s on 4 vCPUs (AMD EPYC).", "Our DFT code, HSE06 single point with band energies (20 atoms, 90 k-points, bands at 4 k-points): 3.0 min on 16 vCPUs (AMD EPYC).", "Our DFT code, r²SCAN single point with band energies (20 atoms, 96 k-points, bands at 4 k-points): 13 s on 4 vCPUs (AMD EPYC).", "Our DFT code, r²SCAN DFPT Γ-point phonons, permittivity and Born charges with their ground state (20 atoms, 120 k-points, further k-points of its own for the field's response): 73 s on 16 vCPUs (AMD EPYC).", "pydefect, finite-size charge corrections, 32 runs: 2 to 4 s each on 4 vCPUs (AMD EPYC), summing to 71 s.", "Its runs, timed or not, include those on the perfect crystal, and the semilocal search for the defect's structures."]}}